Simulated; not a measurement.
{"fragment": "TaF5", "formula": "TaF5", "covered_by": "H*, 24 in the cell, or 17.2 a nm²", "face": "Al₃Ta(110)", "about": "Part of a network of reactions for the thermal atomic layer deposition of Al3Ta on itself. The slab was cut from the crystal at rev-vdW-DF2's lattice (a = 3.846, c = 8.550 Å), and is 8.1 Å thick, with its lowest 57% of atoms held and Al outermost. In rev-vdW-DF2 it had the lowest surface energy of 23 endings of 9 low-index faces that aren't polar, each in its smallest cell, at chemical potentials midway between those of the film's equilibria with its two neighbouring solids. In rev-vdW-DF2's tests of this slab with Cl, CO and an adatom, a finer k-mesh than the energies' moved an energy of adsorption by up to 0.01 eV (0.7%), a wider cell (where the site was the same) by 0.01 eV (0.6%), and more held layers by 0.04 eV (2.3%), where the percentages are of those energies' mean size.", "method": "Plane-wave PAW DFT in our DFT code. rev-vdW-DF2 made the structures and vibrations, from starts that learned potentials proposed, and r²SCAN+rVV10, optB88-vdW and RPBE are single points on those structures. optB88-vdW is close kin to rev-vdW-DF2, so their agreement shows little. RPBE has no dispersion, so it binds large fragments too weakly, to the slab and to each other. A star marks what is adsorbed. Energies are electronic, with no zero-point energy unless they say so. PET-MAD ran with D3 dispersion. The slab is Al66Ta18, with its lowest 48 atoms held, in a cell of 1.40 nm² by 27.5 Å, with a dipole correction. Its k-mesh is 2×2 shifted for structures and 3×3 for energies, which are extrapolated from a Gaussian smearing of 0.2 eV. Each energy had a search for lower electronic states. rev-vdW-DF2's also tested for a magnet, and the other methods have spin only where it found one. In a bond or a structure the slab's atoms are marked (s) and the layer's (l), and z is from the slab's highest atom under the layer alone. Atoms count as bonded within 1.22 times the sum of their covalent radii plus 0.1 Å, and hollows of different stacking aren't told apart. Wavenumbers are with the slab held still, so by the reduced mass the stretch of a bond to one of its atoms is too low, by up to about half where that atom is much the lighter. The layer is held still too, so the stretch of a heavy atom's bond to one of its light atoms can be several times too low. The layer's copies are spectators, and whatever the equation names is added to them. Every structure has that same count, which stay whole on the slab but are arranged anew, and its energy is taken against the layer alone, as its own search arranged it, which needn't be the lowest way. What is added can squeeze the spectators into the rest of a small cell, which can cost more than on a wide face at this coverage. Only a metal atom that is added, bare or in a complex, may bond to spectators, and not if one of its ligands is their like. Any other bond to one counts as another species, and so as another step. Whether such a layer would form, or last at a process's temperature, isn't tested here.", "the_layer_alone_in_rev-vdW-DF2": {"copies_by_their_bonds": {"H to 2 Al": 11, "H to 1 Al and 1 Ta": 6, "H to 1 Al": 3, "H to 2 Al and 1 Ta": 2, "H to 1 Ta": 2}, "copies_under_a_slab_atom": 1, "it_rebuilds_the_face": "It moves atoms of the slab by up to about 1.6 Å."}, "known_errors": ["Against 9 binding energies of H, O and small molecules on Ru, Rh and Ir, derived from measurements, the mean absolute error was 0.33 eV (29% of the mean size) in rev-vdW-DF2, 0.49 (43%) in r²SCAN+rVV10, 0.33 (29%) in optB88-vdW and 0.29 (25%) in RPBE. In rev-vdW-DF2, all of them were too strong. RPBE's error is mostly that of NH₃ and two alkanes, which it binds too weakly or not at all. In rev-vdW-DF2, 7 differences between them of over 0.2 eV (0.61 on average) were 25% off, and 100% had the right sign. So rev-vdW-DF2 missed our pass mark (0.2 eV and 25%, with differences under 50% off and 85% right in sign). Trends between faces are barely tested. No measured case had a halogen, a precursor or a large ligand, or was on Mo or a compound.", "In all 26 whole reactions that were checked against tabulated enthalpies (of metal halides, carbonyls and RuO₄), all four methods put the way from the gaseous precursor to the film too far uphill, by a mean 1.6 to 1.9 eV a molecule (47% to 57% of the mean size). Their spread doesn't show this error, and how it's shared among the steps is unknown.", "That check is of clean faces. Among spectators only two values were checked, water's binding among O on Ru and CO's barrier to burning among O on Rh (with 0.44 of a layer, against the measured 0.5), and the mean absolute error was 0.18 eV (20% of the mean size) in rev-vdW-DF2, 0.33 (37%) in r²SCAN+rVV10, 0.18 (21%) in optB88-vdW and 0.27 (30%) in RPBE. These are too few for a pass.", "A lower arrangement may exist. A fragment that is no step's reactant has seldom had such a start.", "Of 161 random states and tops on covered faces, a search twice as long from another seed found one lower by over 0.1 eV for 29 (18%), by 1.12 eV at most, and only a higher one for 25. It found one for 1 of the 2 that had none.", "In 14 random cases with no spin in the narrower cells, VASP's r²SCAN+rVV10 gave the saddles' heights over their two ends within 0.008 eV of this program's on average (1.0% of their mean size), and 0.04 eV at worst."], "search": "The learned potential PET-MAD relaxed 112 starts, and then 96 changes to the lowest. The starts brought the free molecule down onto the layer or into a hole in it, or took its poses from the clean face, so a lower form may lie behind a barrier. Some were set aside, as two spectators came within bonding distance (14 starts). Another learned potential relaxed the lowest again. DFT relaxed 7 of the proposed structures.", "reaction": "TaF5(g) → TaF5*", "its_energy_eV": {"covered": {"rev-vdW-DF2": -1.33, "r²SCAN+rVV10": -1.7, "optB88-vdW": -1.44, "RPBE": -0.62, "range": "1.08 eV, 85% of their mean size (0.37 eV without RPBE)", "signs": "agree"}, "clean": {"rev-vdW-DF2": -2.21, "r²SCAN+rVV10": -2.57, "optB88-vdW": -2.34, "RPBE": -0.88}}, "rise_from_the_clean_face_eV": {"rev-vdW-DF2": 0.88, "r²SCAN+rVV10": 0.87, "optB88-vdW": 0.9, "RPBE": 0.26, "range": "0.64 eV, 88% of their mean size (0.03 eV without RPBE)", "signs": "agree"}, "entrance": "PET-MAD pressed the molecule through the layer onto the slab and lifted it off in several ways, and DFT relaxed only the highest point of the lowest one or two, with the height of its centre held and springs that keep its bonds from stretching far, which can raise it. A point whose layer then moved by over 0.8 Å is passed over, so the easiest way in may be lower. It lay 4.1 Å from the slab, and at -0.45 eV against the free molecule in rev-vdW-DF2. So no clear barrier over the gas was seen, but the potential may hide one further in. In rev-vdW-DF2 it takes 0.7 eV/Å to hold it there, so it's on a steep slope, and the top lies elsewhere. The layer moved by up to 0.6 Å in that relaxation, so a point further in may lie higher.", "in_rev-vdW-DF2": {"bonded": "F to 1 Al; Ta to a spectator's H", "bonded_on_the_clean_face": "Ta to 4 Al and 1 Ta; F to 1 Al (×4)", "bonds_to_the_slab_Å": {"F4–Al(s)": [1.86]}, "own_bonds_Å": {"Ta1–F2": 1.88, "Ta1–F3": 1.87, "Ta1–F4": 2.08, "Ta1–F5": 1.85, "Ta1–F6": 1.88}, "bader_charge_e": -0.29, "bader_charges_e": {"Ta1": 3.02, "F2": -0.64, "F3": -0.61, "F4": -0.81, "F5": -0.61, "F6": -0.64}, "work_function_eV": {"the_layer_alone": 4.42, "with_it": 4.42}, "to_the_nearest_spectators_Å": ["Ta1–H(l) 1.89", "F4–H(l) 2.31", "F4–H(l) 2.32"], "structure_Å": "Ta1 0.00 0.00 2.50; F2 -0.60 1.73 2.06; F3 1.32 0.46 3.74; F4 1.50 0.31 1.11; F5 -1.50 -0.35 3.54; F6 0.41 -1.83 2.31; Al(s) 1.84 0.12 -0.72; H(l) -0.83 -0.37 0.84; H(l) 0.23 0.83 -0.75; H(l) 3.23 -0.80 0.03"}, "notes": ["TaF5* is bound differently on the clean face (Ta to 4 Al and 1 Ta; F to 1 Al (×4)), so the two faces' values are of unlike states."], "doubts": ["Some of these results are doubtful; see the notes after them."], "notes_on_the_results": {"doubts": ["TaF5*, with the layer, moves an atom of the slab by about 1.58 Å, so it doesn't simply lie on the face as that was cut."]}, "run_times": ["a search for a fragment's layers with the learned potential PET-MAD (117 atoms): 1,854 s on 16 vCPUs (AMD EPYC).", "anneals by molecular dynamics, and relaxations with a learned potential, and not DFT (108 atoms): 93 s on one shared H100.", "relaxations with a learned potential, and not DFT, 2 runs (108 to 114 atoms): 1 to 4 s each on one shared H100.", "rev-vdW-DF2 relaxation of a slab in our DFT code, 12 runs (108 to 114 atoms): 49 to 600 s each on 16 vCPUs (AMD EPYC, Intel Xeon).", "rev-vdW-DF2 single point on a slab in our DFT code, with a search for lower electronic states, 5 runs (108 to 114 atoms): 101 to 597 s each on 16 vCPUs (AMD EPYC, Intel Xeon).", "a search for a fragment's poses with the learned potential PET-MAD (90 atoms): 678 s on 16 vCPUs (AMD EPYC).", "a search for a fragment's poses among spectators with the learned potential PET-MAD (114 atoms): 2,157 s on 16 vCPUs (Intel Xeon).", "r²SCAN+rVV10 single point on a slab in our DFT code, with a search for lower electronic states, 3 runs (108 to 114 atoms): 188 to 330 s each on 16 vCPUs (AMD EPYC, Intel Xeon).", "optB88-vdW single point on a slab in our DFT code, with a search for lower electronic states, 3 runs (108 to 114 atoms): 53 to 209 s each on 16 vCPUs (AMD EPYC, Intel Xeon).", "RPBE single point on a slab in our DFT code, with a search for lower electronic states, 3 runs (108 to 114 atoms): 35 to 75 s each on 16 vCPUs (AMD EPYC, Intel Xeon).", "rev-vdW-DF2 force constants of an adsorbate by finite differences in our DFT code (114 atoms): 719 s on 16 vCPUs (Intel Xeon).", "rev-vdW-DF2 relaxation with a molecule's height held in our DFT code, with the learned potential PET-MAD choosing the steps, 2 runs (114 atoms): 182 to 204 s each on 16 vCPUs (Intel Xeon)."]}